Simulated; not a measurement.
{"formula": "TiNbFe4", "space_group": "F-43m", "property": "magnetic ground state among collinear orders", "method": {"name": "r²SCAN", "program": "dft", "known_error": "On metals of V to Ni other than oxides and halides in our tests, it told rightly whether a magnet has a net moment or is an antiferromagnet in 82 of 96, made strong magnets' net moments 14% too large on average, and gave moments to 13 of 22 that have no magnetic order. Its competing phases and elements may have used any of our builds. Put on one zero, their energies agreed within 0.13 meV per atom in nine of ten, but about one magnetic run in fifty ended in another state."}, "notes": ["The moments are spins alone, and a site's is that within a sphere whose radius is about 0.4 of its atom's shortest bond.", "The polarisation is averaged over about 0.1 eV.", "Moments that are too large can reverse the polarisation's sign, as they do in iron.", "r²SCAN puts the magnetic metals Cr, Fe and Co too low in energy beside many of their compounds, so one that has been made can seem unstable, most of all where that element is among its competing phases.", "In our tests r²SCAN made most magnetic metals' net moments too large, a few by over half. A weak moment can be several times too large, and even a large one may not be real."], "caution": "Some of these results are doubtful; see the notes after them.", "values": {"magnetic_order": "ferrimagnetic", "kind_of_order_is_decided_in_this_method": true, "net_moment_μB_per_formula_unit": 7.25, "magnetisation_T": 1.05, "site_moments_μB": {"Ti": -0.88, "Nb": -0.71, "Fe": 2.44}, "spin_polarisation_at_fermi_level_percent": 3, "list_of_orders": [{"order": "the ground state's order (spins opposed in none of the Fe–Fe pairs at 2.42 Å and all of the Fe–Ti pairs at 2.84 Å)", "energy_meV_per_magnetic_atom": 0}, {"order": "spins opposed in 1/4 of the Fe–Fe pairs at 2.42 Å and 3/4 of the Fe–Ti pairs at 2.84 Å (0.3 μB on Ti)", "energy_meV_per_magnetic_atom": 96}, {"order": "spins opposed in 1/4 of the Fe–Fe pairs at 2.42 Å and half of the Fe–Ti pairs at 2.84 Å (0.4 μB on Ti)", "energy_meV_per_magnetic_atom": 96}]}, "structure": {"cell": {"a": 6.853}, "sites": [["Ti", "4a", 0, 0, 0], ["Nb", "4c", 0.25, 0.25, 0.25], ["Fe", "16e", 0.6252, 0.6252, 0.6252]], "relaxed_in": "r²SCAN", "starting_structure": "a calculated one from the Alexandria database"}, "ground_state": {"method": "r²SCAN", "program": "dft", "energy_above_hull_meV_per_atom": 15}, "notes_on_the_results": {"notes": ["By their coarse meshes of k-points, the list's energies can be several meV off.", "Learned potentials relaxed some other structures of this formula and put them higher, and DFT didn't calculate them, so one may still be lower.", "This is the lowest state found from 13 collinear starts. The list's distances and energies, per Fe, are from rougher runs with fewer k-points, on the structure relaxed from parallel spins. Some spins of a parallel start turned over by themselves, so there is no relaxed parallel state to compare with. The list leaves out further states, from +173 up."]}}